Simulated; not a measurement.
{"step": "SiH3Cl* → SiH3* + Cl*", "covered_by": "Nb*, 26 in the cell, or 16.9 a nm²", "face": "NbSi₂(10-12)", "about": "Part of a network of reactions for the thermal atomic layer deposition of NbSi2 on itself. The slab was cut from the crystal at rev-vdW-DF2's lattice (a = 4.810, c = 6.607 Å), and is 7.6 Å thick, with its lowest 52% of atoms held and Si outermost. In rev-vdW-DF2 it had the lowest surface energy, by only 1 to 3%, of 24 endings of 6 low-index faces that aren't polar, each in its smallest cell, at chemical potentials midway between those of the film's equilibria with its two neighbouring solids. In rev-vdW-DF2's tests of this slab with Cl, CO and an adatom, a finer k-mesh than the energies' moved an energy of adsorption by up to 0.006 eV (0.5%), a wider cell (where the site was the same) by 0.01 eV (1.0%), and more held layers by 0.03 eV (2.5%), where the percentages are of those energies' mean size.", "method": "Plane-wave PAW DFT in our DFT code. rev-vdW-DF2 made the structures and vibrations, from starts that learned potentials proposed, and r²SCAN+rVV10, optB88-vdW and RPBE are single points on those structures. optB88-vdW is close kin to rev-vdW-DF2, so their agreement shows little. RPBE has no dispersion, so it binds large fragments too weakly, to the slab and to each other. A star marks what is adsorbed. Energies are electronic, with no zero-point energy unless they say so. PET-MAD ran with D3 dispersion. The slab is Nb27Si60, with its lowest 45 atoms held, in a cell of 1.53 nm² by 27.5 Å, with a dipole correction. Its k-mesh is 2×2 shifted for structures and 3×3 shifted for energies, which are extrapolated from a Gaussian smearing of 0.2 eV. Each energy had a search for lower electronic states. rev-vdW-DF2's also tested for a magnet, and the other methods have spin only where it found one. In a bond or a structure the slab's atoms are marked (s) and the layer's (l), and z is from the slab's highest atom under the layer alone. Atoms count as bonded within 1.22 times the sum of their covalent radii plus 0.1 Å, and hollows of different stacking aren't told apart. Wavenumbers are with the slab held still, so by the reduced mass the stretch of a bond to one of its atoms is too low, by up to about half where that atom is much the lighter. The layer is held still too, so the stretch of a heavy atom's bond to one of its light atoms can be several times too low. The layer serves as the surface. Its atoms stay near their places in the lowest arrangement found in which all touch the slab, and none of the slab's moves by over about 1.8 Å. Each energy is taken against that layer alone. Whatever the equation names is added to the whole layer. Whether such a layer would form, or last at a process's temperature, isn't tested here. Each reactant and product is at its lowest found, in a cell of its own with the whole layer. But SiH3Cl* was sought by landing the free molecule, so a lower form may lie behind a barrier. A path may pass through such a form, and the values still count from the given one.", "the_layer_alone_in_rev-vdW-DF2": {"copies_by_their_bonds": {"Nb to 1 Si": 9, "Nb to 1 Nb and 2 Si": 4, "Nb to 2 Nb and 5 Si": 3, "Nb to 1 Nb and 3 Si": 3, "Nb to 3 Nb and 4 Si": 3, "Nb to 2 Nb and 3 Si": 2, "Nb to 1 Nb and 1 Si": 1, "Nb to 2 Nb and 4 Si": 1}, "contacts_of_bonding_length_between_copies": {"Nb–Nb": 82}, "it_rebuilds_the_face": "It moves atoms of the slab by up to about 1.8 Å."}, "search": "The learned potential PET-MAD began 18 scans and 40 guesses with the bonds half made, and refined the lowest. DFT tried 3 of its lowest paths, and a lower one may exist. Moves between sites are taken to be faster than the step.", "known_errors": ["Against 15 barriers of small molecules on Ru, Rh, Ir and NiAl, derived from measurements (three are those of functionals that match molecular beams, one of them RPBE), the mean absolute error was 0.41 eV (46% of the mean size) in rev-vdW-DF2, 0.50 (55%) in r²SCAN+rVV10, 0.35 (39%) in optB88-vdW and 0.16 (18%) in RPBE. On average rev-vdW-DF2 put the 7 from the gas 0.56 eV (77%) too low, the 5 splittings on the surface 0.29 eV (31%) too low and the 3 recombinations 0.28 eV (22%) too high. In rev-vdW-DF2, 29 differences between them of over 0.2 eV (0.87 on average) were 58% off, and 86% had the right sign. So rev-vdW-DF2 missed our pass mark (0.2 eV and 25%, with differences under 50% off and 85% right in sign). RPBE met it. Trends between faces are barely tested. No measured case had a halogen, a precursor or a large ligand, or was on Mo or a silicide.", "That check is of clean faces. Among spectators only two values were checked, water's binding among O on Ru and CO's barrier to burning among O on Rh (with 0.44 of a layer, against the measured 0.5), and the mean absolute error was 0.18 eV (20% of the mean size) in rev-vdW-DF2, 0.33 (37%) in r²SCAN+rVV10, 0.18 (21%) in optB88-vdW and 0.27 (30%) in RPBE. These are too few for a pass.", "A lower arrangement may exist. A fragment that is no step's reactant has seldom had such a start.", "Of 161 random states and tops on covered faces, a search twice as long from another seed found one lower by over 0.1 eV for 29 (18%), by 1.12 eV at most, and only a higher one for 25. It found one for 1 of the 2 that had none.", "In 14 random cases with no spin in the narrower cells, VASP's r²SCAN+rVV10 gave the saddles' heights over their two ends within 0.008 eV of this program's on average (1.0% of their mean size), and 0.04 eV at worst."], "outcome": "On the lowest proposed path DFT couldn't converge this step's saddle, so the barrier is only an estimate, which may be too high or too low. The top is no stationary point: DFT relaxed it with its reacting coordinates held where PET-MAD's path was highest, and with springs on any other bond within the adsorbate that was about to part. Its distances from the slab were held too, as a first relaxation slid away from that point or was otherwise unsound. ", "top_above_the_free_molecule_eV": {"clean": {"rev-vdW-DF2": -0.78, "r²SCAN+rVV10": -0.8, "optB88-vdW": -0.57, "RPBE": 0.02}}, "top_above_the_products_eV": {"clean": {"rev-vdW-DF2": 0.83, "r²SCAN+rVV10": 0.93, "optB88-vdW": 0.97, "RPBE": 0.77}}, "reaction_energy_eV": {"covered": {"rev-vdW-DF2": -1.66, "r²SCAN+rVV10": -1.88, "optB88-vdW": -1.65, "RPBE": -1.53, "range": "0.35 eV, 21% of their mean size (0.23 eV without RPBE)", "signs": "agree"}}, "in_rev-vdW-DF2": {"apart": {"SiH3Cl*": "Si to 4 Nb; H to 1 Nb (×3)", "Cl*": "Cl to 2 Nb", "SiH3*": "Si to 4 Nb; H to 2 Nb (×2)"}, "at_the_top": {"bonds_to_the_slab_Å": {"Cl5–Nb(l)": [2.75]}, "own_bonds_Å": {"Si1–H2": 1.49, "Si1–H3": 1.49, "Si1–H4": 1.48, "Si1–Cl5": 2.1}, "bader_charge_e": -0.07, "bader_charges_e": {"Si1": 2.66, "H2": -0.65, "H3": -0.64, "H4": -0.63, "Cl5": -0.81}, "work_function_eV": {"the_layer_alone": 4.13, "with_it": 3.67}, "wavenumbers_cm-1": "67i 40i 15 37 52 116 473 604 612 868 907 912 2176 2203 2210", "structure_Å": "Si1 0.00 0.00 5.46; H2 0.97 0.82 4.69; H3 0.66 -0.79 6.53; H4 -1.14 0.79 5.98; Cl5 -0.84 -1.39 4.12; Nb(l) 0.45 -1.47 1.69"}}, "notes": ["The two faces' tops are bound in unlike ways, so their difference includes a change of path."], "doubts": ["Some of these results are doubtful; see the notes after them."], "notes_on_the_results": {"doubts": ["In rev-vdW-DF2 4 of 5 starts of SiH3Cl* didn't stay as they were. The lowest of those became Cl* + 3 H* + Si*, 4.33 eV below the given state, which may be short-lived.", "On PET-MAD 34 of 40 starts of SiH3Cl* broke up, so it may split as it lands. Its state is only the lowest that stayed whole.", "Cl* moves distant atoms of the slab or the layer by up to 1.36 Å, so its energy may include a change of the face itself.", "In rev-vdW-DF2 3 of 5 starts of Cl* didn't stay as they were. The lowest of those moved an atom of the surface by 1.6 Å, 0.02 eV below the given state, which may be short-lived.", "SiH3* moves distant atoms of the slab or the layer by up to 1.1 Å, so its energy may include a change of the face itself.", "In rev-vdW-DF2 2 of 3 starts of SiH3* didn't stay as they were. The lowest of those became SiH2* + H*, 0.67 eV below the given state, which may be short-lived.", "The top moves distant atoms of the slab or the layer by up to 1.6 Å, so its energy may include a change of the face itself.", "The layer itself may not last. In rev-vdW-DF2 a structure of it in which one of the slab's atoms left its site lay 1.15 eV lower, and was set aside."]}, "run_times": ["a search for a fragment's layers with the learned potential PET-MAD (117 atoms): 2,998 s on 16 vCPUs (AMD EPYC).", "anneals by molecular dynamics, and relaxations with a learned potential, and not DFT (113 atoms): 100 s on one shared H100.", "relaxations with a learned potential, and not DFT (113 atoms): 2 s on one shared H100.", "rev-vdW-DF2 relaxation of a slab in our DFT code, 5 runs (113 atoms): 139 to 386 s each on 16 vCPUs (AMD EPYC, Intel Xeon).", "rev-vdW-DF2 single point on a slab in our DFT code, with a search for lower electronic states, 6 runs (113 to 118 atoms): 61 to 1,297 s each on 16 vCPUs (AMD EPYC, Intel Xeon).", "a search for a fragment's poses with the learned potential PET-MAD (118 atoms): 487 s on 16 vCPUs (Intel Xeon).", "a search for a step's saddles with the learned potential PET-MAD (118 atoms): 2,191 s on 16 vCPUs (Intel Xeon).", "rev-vdW-DF2 search for a saddle and its ends in our DFT code, with the learned potential PET-MAD choosing the steps (118 atoms): 1,949 s on 16 vCPUs (AMD EPYC).", "r²SCAN+rVV10 single point on a slab in our DFT code, with a search for lower electronic states, 3 runs (113 to 118 atoms): 300 to 415 s each on 16 vCPUs (AMD EPYC, Intel Xeon).", "optB88-vdW single point on a slab in our DFT code, with a search for lower electronic states, 3 runs (113 to 118 atoms): 84 to 182 s each on 16 vCPUs (AMD EPYC, Intel Xeon).", "RPBE single point on a slab in our DFT code, with a search for lower electronic states, 3 runs (113 to 118 atoms): 66 to 128 s each on 16 vCPUs (AMD EPYC, Intel Xeon).", "rev-vdW-DF2 relaxation of a held top in our DFT code, with the learned potential PET-MAD choosing the steps (118 atoms): 160 s on 16 vCPUs (Intel Xeon).", "rev-vdW-DF2 force constants of an adsorbate by finite differences in our DFT code (118 atoms): 2,100 s on 16 vCPUs (Intel Xeon)."]}